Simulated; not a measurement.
{"series": "Light impurities in HfC, between the sites", "what_changes": "the guest", "about": "These values are gathered from the members' own records, and the series may have further members that aren't given here. A pair of members is compared in the methods that have both. The methods disagree on it if two put it in opposite orders, each by more than any stated margin, and it's otherwise too close to tell if one is within that margin. Signs are counted likewise. A percentage is null where the mean size is within the margin. Agreement between methods doesn't show that they're right.", "quantities": [{"quantity": "the static solution energy from the guest's element, in eV", "methods_and_checks": ["Calculated in VASP, in an ideal crystal, at r²SCAN's structures, which began from learned potentials' searches. The other methods are single points. We found no sound measurement for this sort of guest and host, so these values are unchecked."], "members": [{"member": "H", "note": "The guest's element is taken as H₂ gas.", "r²SCAN": 0.8, "r²SCAN+rVV10": 0.78, "PBEsol": 0.72, "RPBE": 0.96}, {"member": "B", "note": "The guest's element is taken as α-rhombohedral B.", "r²SCAN": 2.96, "r²SCAN+rVV10": 2.97, "PBEsol": 2.76, "RPBE": 2.8}, {"member": "N", "note": "The guest's element is taken as N₂ gas. In its lowest form the guest has taken a host atom's site, and pushed that atom out. In the lowest interstitial at least one of the host's atoms has left its own site, which may take a high barrier. The values assume that such an atom stays near, though it may go off altogether and leave the guest with a vacancy. By the quicker settings, the guest in the undisturbed crystal lies about 1.7 eV higher, and would have a higher solution energy, a stronger binding to vacancies and perhaps a lower barrier, by up to that much. Its own record lists a doubt.", "r²SCAN": 1.9, "r²SCAN+rVV10": 1.82, "PBEsol": 2.09, "RPBE": 2.37}, {"member": "O", "note": "The guest's element is taken as O₂ gas. In its lowest form the guest has taken a host atom's site, and pushed that atom out.", "r²SCAN": -0.33, "r²SCAN+rVV10": -0.37, "PBEsol": -0.34, "RPBE": 0.18}, {"member": "F", "note": "The guest's element is taken as F₂ gas. In its lowest form the guest has taken a host atom's site, and pushed that atom out.", "r²SCAN": 0.14, "r²SCAN+rVV10": 0.12, "PBEsol": 0.31, "RPBE": 0.61}, {"member": "Cl", "note": "The guest's element is taken as Cl₂ gas. In its lowest form the guest has taken a host atom's site, and pushed that atom out.", "r²SCAN": 4.18, "r²SCAN+rVV10": 4.08, "PBEsol": 4.24, "RPBE": 4.63}], "agreement": {"margin": 0.03, "all methods": {"on_each_member's_sign": {"agree": 5, "disagree": 1}, "on_each_pair's_order": {"agree": 15, "disagree": 0}}, "r²SCAN+rVV10 against r²SCAN": {"on_each_member's_sign": {"agree": 6, "disagree": 0}, "on_each_pair's_order": {"agree": 15, "disagree": 0}, "mean_difference": -0.0417, "mean_absolute_difference_as_percent_of_the_mean_size": 2.6, "mean_absolute_difference_in_changes_between_members_as_percent_of_their_mean_size": 2.3}, "PBEsol against r²SCAN": {"on_each_member's_sign": {"agree": 6, "disagree": 0}, "on_each_pair's_order": {"agree": 15, "disagree": 0}, "mean_difference": 0.0217, "mean_absolute_difference_as_percent_of_the_mean_size": 6.9, "mean_absolute_difference_in_changes_between_members_as_percent_of_their_mean_size": 8.6}, "RPBE against r²SCAN": {"on_each_member's_sign": {"agree": 5, "disagree": 1}, "on_each_pair's_order": {"agree": 15, "disagree": 0}, "mean_difference": 0.317, "mean_absolute_difference_as_percent_of_the_mean_size": 21.5, "mean_absolute_difference_in_changes_between_members_as_percent_of_their_mean_size": 13.4}}}, {"quantity": "the static migration barrier in the easiest direction, in eV", "methods_and_checks": [{"for": ["H"], "about": "Calculated in VASP, in an ideal crystal, at r²SCAN's structures, which began from learned potentials' searches. The other methods are single points. A check against measurements of hydrogen in compounds had too few cases for a verdict."}, {"for": ["B", "N", "O"], "about": "Calculated in VASP, in an ideal crystal, at r²SCAN's structures, which began from learned potentials' searches. The other methods are single points. A check against measurements of B, C, N or O in compounds had too few cases for a verdict."}, {"for": ["F", "Cl"], "about": "Calculated in VASP, in an ideal crystal, at r²SCAN's structures, which began from learned potentials' searches. The other methods are single points. We found no sound measurement for this sort of guest and host, so these values are unchecked."}], "members": [{"member": "H", "note": "With vacancies in equilibrium, r²SCAN has at most about 10^-3 of the guests as interstitials at 400 °C.", "r²SCAN": 0.72, "r²SCAN+rVV10": 0.69, "PBEsol": 0.5, "RPBE": 0.64}, {"member": "B", "note": "With vacancies in equilibrium, r²SCAN has at most about 10^-10 of the guests as interstitials at 400 °C.", "r²SCAN": 0.62, "r²SCAN+rVV10": 0.66, "PBEsol": 0.81, "RPBE": 0.62}, {"member": "N", "note": "In its lowest form the guest has taken a host atom's site, and pushed that atom out. In the lowest interstitial at least one of the host's atoms has left its own site, which may take a high barrier. The values assume that such an atom stays near, though it may go off altogether and leave the guest with a vacancy. By the quicker settings, the guest in the undisturbed crystal lies about 1.7 eV higher, and would have a higher solution energy, a stronger binding to vacancies and perhaps a lower barrier, by up to that much. With vacancies in equilibrium, r²SCAN has at most about 10^-29 of the guests as interstitials at 400 °C. Its own record lists a doubt.", "r²SCAN": 2.23, "r²SCAN+rVV10": 2.19, "PBEsol": 1.72, "RPBE": 2.03}, {"member": "O", "note": "In its lowest form the guest has taken a host atom's site, and pushed that atom out. With vacancies in equilibrium, r²SCAN has at most about 10^-29 of the guests as interstitials at 400 °C.", "r²SCAN": 2.24, "r²SCAN+rVV10": 2.19, "PBEsol": 2.24, "RPBE": 2.13}, {"member": "F", "note": "In its lowest form the guest has taken a host atom's site, and pushed that atom out. With vacancies in equilibrium, r²SCAN has at most about 10^-25 of the guests as interstitials at 400 °C.", "r²SCAN": 2.75, "r²SCAN+rVV10": 2.73, "PBEsol": 2.91, "RPBE": 2.77}, {"member": "Cl", "note": "In its lowest form the guest has taken a host atom's site, and pushed that atom out. With vacancies in equilibrium, r²SCAN has at most about 10^-27 of the guests as interstitials at 400 °C. Its own record lists a doubt.", "r²SCAN": 5.41, "r²SCAN+rVV10": 5.39, "PBEsol": 5.17, "RPBE": 4.94}], "agreement": {"margin": 0.03, "all methods": {"on_each_member's_sign": {"agree": 6, "disagree": 0}, "on_each_pair's_order": {"agree": 13, "disagree": 1, "too_close_to_tell": 1}}, "r²SCAN+rVV10 against r²SCAN": {"on_each_member's_sign": {"agree": 6, "disagree": 0}, "on_each_pair's_order": {"agree": 13, "disagree": 0, "too_close_to_tell": 2}, "mean_difference": -0.02, "mean_absolute_difference_as_percent_of_the_mean_size": 1.4, "mean_absolute_difference_in_changes_between_members_as_percent_of_their_mean_size": 1.7}, "PBEsol against r²SCAN": {"on_each_member's_sign": {"agree": 6, "disagree": 0}, "on_each_pair's_order": {"agree": 13, "disagree": 1, "too_close_to_tell": 1}, "mean_difference": -0.103, "mean_absolute_difference_as_percent_of_the_mean_size": 9.4, "mean_absolute_difference_in_changes_between_members_as_percent_of_their_mean_size": 16.4}, "RPBE against r²SCAN": {"on_each_member's_sign": {"agree": 6, "disagree": 0}, "on_each_pair's_order": {"agree": 13, "disagree": 0, "too_close_to_tell": 2}, "mean_difference": -0.14, "mean_absolute_difference_as_percent_of_the_mean_size": 6.3, "mean_absolute_difference_in_changes_between_members_as_percent_of_their_mean_size": 10.2}}}, {"quantity": "log₁₀ of a lone interstitial's diffusivity in m²/s, in the fastest direction at 400 °C, by transition-state theory with the guest's own vibrations", "methods_and_checks": [{"for": ["H"], "about": "Calculated in VASP, in an ideal crystal, at r²SCAN's structures, which began from learned potentials' searches. The other methods are single points. A check against measurements of hydrogen in compounds had too few cases for a verdict."}, {"for": ["B", "N", "O"], "about": "Calculated in VASP, in an ideal crystal, at r²SCAN's structures, which began from learned potentials' searches. The other methods are single points. A check against measurements of B, C, N or O in compounds had too few cases for a verdict."}, {"for": ["F", "Cl"], "about": "Calculated in VASP, in an ideal crystal, at r²SCAN's structures, which began from learned potentials' searches. The other methods are single points. We found no sound measurement for this sort of guest and host, so these values are unchecked."}], "members": [{"member": "H", "note": "With vacancies in equilibrium, r²SCAN has at most about 10^-3 of the guests as interstitials at 400 °C.", "r²SCAN": -11.5, "r²SCAN+rVV10": -11.3, "PBEsol": -9.9, "RPBE": -10.9}, {"member": "B", "note": "With vacancies in equilibrium, r²SCAN has at most about 10^-10 of the guests as interstitials at 400 °C.", "r²SCAN": -11.6, "r²SCAN+rVV10": -11.9, "PBEsol": -13.1, "RPBE": -11.6}, {"member": "N", "note": "In its lowest form the guest has taken a host atom's site, and pushed that atom out. In the lowest interstitial at least one of the host's atoms has left its own site, which may take a high barrier. The values assume that such an atom stays near, though it may go off altogether and leave the guest with a vacancy. By the quicker settings, the guest in the undisturbed crystal lies about 1.7 eV higher, and would have a higher solution energy, a stronger binding to vacancies and perhaps a lower barrier, by up to that much. With vacancies in equilibrium, r²SCAN has at most about 10^-29 of the guests as interstitials at 400 °C. Its own record lists a doubt.", "r²SCAN": -24.4, "r²SCAN+rVV10": -24.1, "PBEsol": -20.5, "RPBE": -22.9}, {"member": "O", "note": "In its lowest form the guest has taken a host atom's site, and pushed that atom out. With vacancies in equilibrium, r²SCAN has at most about 10^-29 of the guests as interstitials at 400 °C.", "r²SCAN": -24.8, "r²SCAN+rVV10": -24.5, "PBEsol": -24.5, "RPBE": -24.0}, {"member": "F", "note": "In its lowest form the guest has taken a host atom's site, and pushed that atom out. With vacancies in equilibrium, r²SCAN has at most about 10^-25 of the guests as interstitials at 400 °C.", "r²SCAN": -28.3, "r²SCAN+rVV10": -28.2, "PBEsol": -29.5, "RPBE": -28.5}, {"member": "Cl", "note": "In its lowest form the guest has taken a host atom's site, and pushed that atom out. With vacancies in equilibrium, r²SCAN has at most about 10^-27 of the guests as interstitials at 400 °C. Its own record lists a doubt.", "r²SCAN": -48.3, "r²SCAN+rVV10": -48.2, "PBEsol": -46.3, "RPBE": -44.9}], "agreement": {"margin": 0.3, "all methods": {"on_each_member's_sign": {"agree": 6, "disagree": 0}, "on_each_pair's_order": {"agree": 14, "disagree": 0, "too_close_to_tell": 1}}, "r²SCAN+rVV10 against r²SCAN": {"on_each_member's_sign": {"agree": 6, "disagree": 0}, "on_each_pair's_order": {"agree": 14, "disagree": 0, "too_close_to_tell": 1}, "mean_difference": 0.117, "mean_absolute_difference_as_percent_of_the_mean_size": 0.9, "mean_absolute_difference_in_changes_between_members_as_percent_of_their_mean_size": 1.6}, "PBEsol against r²SCAN": {"on_each_member's_sign": {"agree": 6, "disagree": 0}, "on_each_pair's_order": {"agree": 14, "disagree": 0, "too_close_to_tell": 1}, "mean_difference": 0.85, "mean_absolute_difference_as_percent_of_the_mean_size": 7.1, "mean_absolute_difference_in_changes_between_members_as_percent_of_their_mean_size": 16.2}, "RPBE against r²SCAN": {"on_each_member's_sign": {"agree": 6, "disagree": 0}, "on_each_pair's_order": {"agree": 14, "disagree": 0, "too_close_to_tell": 1}, "mean_difference": 1.02, "mean_absolute_difference_as_percent_of_the_mean_size": 4.4, "mean_absolute_difference_in_changes_between_members_as_percent_of_their_mean_size": 9.7}}}]}